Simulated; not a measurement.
{"formula": "Mg4Pd3Pt", "space_group": "R-3m", "property": "Bader charges", "method": {"name": "r²SCAN, with Bader's analysis of the density", "program": "our DFT code", "known_error": "In our tests on over 100 crystals, our DFT code's and VASP's mean charges of an element differed by 0.01 e in the median, and by about 0.3 e at most, in perchlorates, where our DFT code's match a calculation with all the electrons."}, "notes": ["Sites are numbered by element in the order of the structure's list, and are given only where an element's atoms differ by 0.05 e or more.", "A Bader charge is not an oxidation state: in a salt it's usually smaller, and in an alloy it also counts how the atoms share the space.", "Our own script averages the atoms' charges, and gives any maximum of the density on a bond between two like atoms of a non-metal or metalloid to those atoms.", "Electrons between the atoms, as in an electride, count as an atom's unless the density has a maximum there.", "The values leave out spin–orbit coupling."], "structure": {"cell": {"a": 4.453, "c": 21.822}, "sites": [["Mg", "6c", 0, 0, 0.1256], ["Mg", "6c", 0, 0, 0.3756], ["Pd", "3a", 0, 0, 0], ["Pd", "6c", 0, 0, 0.2505], ["Pt", "3b", 0, 0, 0.5]], "relaxed_in": "r²SCAN", "starting_structure": "a calculated one from the Alexandria database"}, "values": {"mean_charges_e": {"Mg": 1.6, "Pd": -1.43, "Pt": -2.09}, "charges_of_unlike_sites_e": {"Pd1": -1.54, "Pd2": -1.38}, "mean_basin_volumes_Å3": {"Mg": 5.4, "Pd": 24.8, "Pt": 29.0}}, "ground_state": {"method": "r²SCAN", "program": "our DFT code", "energy_above_hull_meV_per_atom": 1, "magnetic_order": "none"}, "run_times": {"this_property": ["Our DFT code, r²SCAN single point with Bader charges (8 atoms, 864 k-points): 20 s on 4 vCPUs (AMD EPYC)."]}}